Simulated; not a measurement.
{"step": "Ni(CH3CH(CH2)CH3)Cl* → NiCl* + CH3CH(CH2)CH3*", "abbreviations": {"CH3CH(CH2)CH3": "isobutyl, C4H9"}, "face": "NiAl(100)", "about": "Part of a network of reactions for the thermal atomic layer deposition of NiAl on itself. The slab was cut from the crystal at rev-vdW-DF2's lattice (a = 2.881 Å), and is 8.6 Å thick, with its lowest 57% of atoms held and Al outermost. In rev-vdW-DF2 its surface energy is 26% above that of the lowest face that was tried, (110), at chemical potentials midway between those of the film's equilibria with its two neighbouring solids. In rev-vdW-DF2's tests of this slab with Cl, CO and an adatom, a finer k-mesh than the energies' moved an energy of adsorption by up to 0.02 eV (1.4%), a wider cell (where the site was the same) by 0.007 eV (0.4%), and more held layers by 0.03 eV (1.9%), where the percentages are of those energies' mean size.", "method": "Plane-wave PAW DFT in our DFT code. rev-vdW-DF2 made the structures and vibrations, from starts that learned potentials proposed, and r²SCAN+rVV10, optB88-vdW and RPBE are single points on those structures. optB88-vdW is close kin to rev-vdW-DF2, so their agreement shows little, and RPBE has no dispersion, so it binds large fragments too weakly. A star marks what is adsorbed. Each fragment is alone in its cell on a clean face, where a film that grows is crowded and rough. Energies are electronic, with no zero-point energy unless they say so. The slab is Al48Ni36, with its lowest 48 atoms held, in a cell of 1.00 nm² by 27.5 Å, with a dipole correction. Its k-mesh is 2×2 shifted for structures and 3×3 shifted for energies, which are extrapolated from a Gaussian smearing of 0.2 eV. Each energy had a search for lower electronic states. rev-vdW-DF2's also tested for a magnet, and the other methods have spin only where it found one. Wavenumbers are with the slab held still, so by the reduced mass the stretch of a bond to one of its atoms is too low, by up to about half where that atom is much the lighter. Reactants and products are each at their lowest found, and apart, from runs that aren't among those timed here. Atoms count as bonded within 1.22 times the sum of their covalent radii plus 0.1 Å, and hollows of different stacking aren't told apart.", "search": "The learned potential PET-MAD began 18 scans and 40 guesses with the bonds half made, and refined the lowest, which it also tried at 24 other places. Another learned potential climbed from 32 copies of the lowest tops. DFT tried 4 of the lowest paths, and a lower one may exist. Moves between sites and conformers are taken to be faster than the step. One calculator jumped between all these structures, which is the likely cause of any warning on its trajectory's energy.", "known_errors": ["Against 15 barriers of small molecules on Ru, Rh, Ir and NiAl, derived from measurements (three are those of functionals that match molecular beams, one of them RPBE), the mean absolute error was 0.41 eV (46% of the mean size) in rev-vdW-DF2, 0.50 (55%) in r²SCAN+rVV10, 0.35 (39%) in optB88-vdW and 0.16 (18%) in RPBE. On average rev-vdW-DF2 put the 7 from the gas 0.56 eV (77%) too low, the 5 splittings on the surface 0.29 eV (31%) too low and the 3 recombinations 0.28 eV (22%) too high. In rev-vdW-DF2, 29 differences between them of over 0.2 eV (0.87 on average) were 58% off, and 86% had the right sign. So rev-vdW-DF2 missed our pass mark (0.2 eV and 25%, with differences under 50% off and 85% right in sign). RPBE met it. Trends between faces are barely tested. No measured case had a halogen, a precursor or a large ligand, or was on Mo or a silicide.", "In all 26 whole reactions that were checked against tabulated enthalpies (of metal halides, carbonyls and RuO₄), all four methods put the way from the gaseous precursor to the film too far uphill, by a mean 1.6 to 1.9 eV a molecule (47% to 57% of the mean size). Their spread doesn't show this error, and how it's shared among the steps is unknown.", "A random 162 steps were searched again on PET-MAD alone, about three times as hard and from another seed. In rev-vdW-DF2 its top was over 0.1 eV lower (about 14% of a typical barrier) in 24, and that much higher in 11. Only 10 of the lower ones were converged saddles that lead to the products, and those were at most 0.5 eV lower.", "As a test of the program alone, VASP made r²SCAN+rVV10 single points on the same structures for 1099 steps of smaller fragments without spin. Its barriers differed from our DFT code's by a mean 0.004 eV (0.6% of their mean size), and by at most 0.03."], "outcome": "The top is a saddle that was converged on DFT's forces, with a negative curvature along its mode. DFT relaxations from its two sides gave the structures before and after it. Those could stop at 0.05 eV/Å, so either may be a shelf and no true minimum.", "top_above_the_reactants_eV": {"rev-vdW-DF2": 0.45, "r²SCAN+rVV10": 0.51, "optB88-vdW": 0.44, "RPBE": 0.39, "range": "0.12 eV, 27% of their mean size (0.07 eV without RPBE)"}, "reaction_energy_eV": {"rev-vdW-DF2": -0.21, "r²SCAN+rVV10": -0.11, "optB88-vdW": -0.25, "RPBE": -0.38, "range": "0.27 eV, 114% of their mean size (0.14 eV without RPBE)", "signs": "agree"}, "rates": {"about": "By transition-state theory, at kT/h over the highest in free energy of the top and the two sides, with no tunnelling, diffusion or count of equivalent paths. Where two fragments meet, a constant is per site, and is to be multiplied by both coverages. The adsorbate's atoms vibrate harmonically on a rigid slab, with imaginary modes and those under 50 cm⁻¹ raised to that, which understates the entropy of what is loosely bound.", "°C": [200, 300, 400], "forward": {"rev-vdW-DF2_zero_point_change_to_the_top_eV": -0.02, "rev-vdW-DF2_prefactor_over_the_top_at_300_°C_per_s": "5.4e+12", "log10_rate_constant_per_s": {"rev-vdW-DF2": [8.1, 8.9, 9.5], "r²SCAN+rVV10": [7.5, 8.4, 9.1], "optB88-vdW": [8.1, 9.0, 9.6], "RPBE": [8.7, 9.4, 9.9], "range": [1.2, 1.0, 0.8], "range_without_RPBE": [0.6, 0.6, 0.5]}}, "backward": {"rev-vdW-DF2_zero_point_change_to_the_top_eV": -0.02, "rev-vdW-DF2_prefactor_over_the_top_at_300_°C_per_s": "2.0e+12", "log10_rate_constant_per_s": {"rev-vdW-DF2": [5.4, 6.6, 7.5], "r²SCAN+rVV10": [5.9, 7.1, 7.9], "optB88-vdW": [5.0, 6.3, 7.2], "RPBE": [4.2, 5.6, 6.6], "range": [1.7, 1.5, 1.3], "range_without_RPBE": [0.9, 0.8, 0.7]}}}, "in_rev-vdW-DF2": {"apart": {"Ni(CH3CH(CH2)CH3)Cl*": "Ni to 4 Al and 1 Ni; C to 1 Al; Cl to 1 Al", "NiCl*": "Ni to 4 Al and 1 Ni; Cl to 1 Al", "CH3CH(CH2)CH3*": "C to 1 Al"}, "along_the_path": {"before": {"eV_against_the_top_on_the_structures_mesh": -0.37, "parting_Ni1–C2_Å": 2.29, "bonded": "Ni to 4 Al and 1 Ni; C to 1 Al; Cl to 1 Al"}, "top": {"eV_against_the_top_on_the_structures_mesh": 0.0, "parting_Ni1–C2_Å": 3.42, "bonded": "Ni to 4 Al and 1 Ni; C to 2 Al; H to 1 Al; Cl to 1 Al"}, "after": {"eV_against_the_top_on_the_structures_mesh": -0.64, "parting_Ni1–C2_Å": 4.62, "bonded": "Ni to 4 Al; C to 1 Al; Cl to 1 Al"}}, "at_the_top": {"bonds_to_the_slab_Å": {"Ni1–Al(s)": [2.35, 2.37, 2.41, 2.48], "Ni1–Ni(s)": [2.69], "C2–Al(s)": [2.22, 2.3], "H4–Al(s)": [2.01], "Cl15–Al(s)": [2.34]}, "own_bonds_Å": {"C2–C5": 1.53, "C5–C7": 1.53, "C5–C11": 1.53, "Ni1–Cl15": 2.25}, "bader_charge_e": -2.83, "bader_charges_e": {"Ni1": -1.26, "C2": -0.75, "C5": 0.07, "C7": 0.02, "C11": 0.02, "Cl15": -0.73}, "work_function_eV": {"clean": 4.22, "with_it": 4.07}, "d_band_centre_of_the_bonded_atoms_when_clean_eV": -1.98, "largest_move_of_a_slab_atom_Å": 0.24, "wavenumbers_cm-1": "16 54 60 81 100 119 145 156 163 180 222 233 288 290 360 381 445 511 806 890 919 941 962 1053 1135 1156 1163 1276 1285 1348 1357 1369 1422 1431 1444 1447 2586 2714 2875 2918 2922 2977 2985 2997 3004", "structure_Å": "Ni1 0.00 0.00 1.31; C2 2.93 1.65 1.90; H3 1.95 1.66 2.41; H4 3.09 2.77 1.89; C5 4.01 1.05 2.81; H6 4.91 0.82 2.18; C7 4.47 2.05 3.88; H8 3.64 2.31 4.55; H9 5.28 1.62 4.50; H10 4.85 2.97 3.43; C11 3.55 -0.27 3.44; H12 2.67 -0.10 4.08; H13 3.26 -1.01 2.68; H14 4.35 -0.71 4.05; Cl15 0.34 -1.91 2.45; Ni(s) 0.15 -0.03 -1.38; Al(s) -1.92 -0.37 -0.01; Al(s) -0.34 1.98 0.06; Al(s) 2.14 0.51 0.17; Al(s) 0.51 -2.03 0.12; Al(s) 3.60 2.68 -0.05"}}, "doubts": ["Some of these results are doubtful; see the notes after them."], "notes_on_the_results": {"doubts": ["On a rigid slab the saddle has no imaginary mode, so its lowest one is left out of the rates."]}, "run_times": ["a search for a fragment's poses with the learned potential PET-MAD (99 atoms): 729 s on 16 vCPUs (Intel Xeon).", "a search for a step's saddles with the learned potential PET-MAD (99 atoms): 3,377 s on 16 vCPUs (Intel Xeon).", "rev-vdW-DF2 search for a saddle and its ends in our DFT code, with the learned potential PET-MAD choosing the steps, 2 runs (99 atoms): 466 to 1,605 s each on 16 vCPUs (AMD EPYC, Intel Xeon).", "rev-vdW-DF2 relaxation of a slab in our DFT code (84 atoms): 53 s on 16 vCPUs (Intel Xeon).", "rev-vdW-DF2 single point on a slab in our DFT code, with a search for lower electronic states, 3 runs (84 to 99 atoms): 37 to 502 s each on 16 vCPUs (AMD EPYC, Intel Xeon).", "r²SCAN+rVV10 single point on a slab in our DFT code, with a search for lower electronic states, 2 runs (84 to 99 atoms): 113 to 130 s each on 16 vCPUs (AMD EPYC).", "optB88-vdW single point on a slab in our DFT code, with a search for lower electronic states, 2 runs (84 to 99 atoms): 73 to 92 s each on 16 vCPUs (Intel Xeon).", "RPBE single point on a slab in our DFT code, with a search for lower electronic states, 2 runs (84 to 99 atoms): 44 to 75 s each on 16 vCPUs (Intel Xeon).", "searches for saddles and their ends with a learned potential, and not DFT (99 atoms): 28 s on one shared H100.", "rev-vdW-DF2 force constants of an adsorbate by finite differences in our DFT code, 3 runs (99 atoms): 345 to 829 s each on 16 vCPUs (AMD EPYC, Intel Xeon)."]}